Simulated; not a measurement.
{"formula": "GdAuAs2", "space_group": "Pnma", "property": "electric field gradients and quadrupole couplings", "method": {"name": "r²SCAN", "program": "dft", "known_error": "These runs use the DFT code's usual PAW data, as the ground state did."}, "notes": ["The gradients are for atoms at rest. Vzz is the tensor's principal value of largest size. A coupling is the size of eQVzz/h, for the isotope's tabulated quadrupole moment Q (Stone, IAEA, INDC(NDS)-0833, 2021). A site's number counts its element's sites in the structure's order.", "Spin–orbit coupling is left out, which can move the gradients at and beside Gd and Au. In our tests it moved some heavy elements' by next to nothing, and Bi's in Bi₂Se₃ by over half.", "The gradient at Gd is less sure than the known error says: in our tests on three metals, Gd's was 0.4 to 1.6 times the measured one.", "The gradients are those of the magnetic state, whose order, uneven filling of the orbitals or slight distortion can give a site a gradient or an asymmetry that the structure's symmetry forbids. Where it makes a site's atoms differ, the largest is given. An NQR line leaves out the hyperfine field of that order, which would split it.", "The remaining notes are on the crystal's structure and ground state.", "r²SCAN can choose the wrong magnetic order in a metal."], "caution": "Some of these results are doubtful; see the notes after them.", "values": {"sites": {"Gd": {"Vzz_1e21_V_per_m2": 6.33, "asymmetry": 0.13, "isotope": "155Gd", "quadrupole_coupling_size_MHz": 194, "highest_NQR_line_MHz": 97.4}, "Au": {"Vzz_1e21_V_per_m2": 12.2, "asymmetry": 0.17, "Vzz_axis": "at 66° to its shortest bond (to As)", "isotope": "197Au", "quadrupole_coupling_size_MHz": 161, "highest_NQR_line_MHz": 80.8}, "As1": {"Vzz_1e21_V_per_m2": -29.9, "asymmetry": 0.33, "isotope": "75As", "quadrupole_coupling_size_MHz": 225, "highest_NQR_line_MHz": 115}, "As2": {"Vzz_1e21_V_per_m2": 19.0, "asymmetry": 0.36, "isotope": "75As", "quadrupole_coupling_size_MHz": 143, "highest_NQR_line_MHz": 73.2}}}, "structure": {"cell": {"a": 20.708, "b": 3.992, "c": 4.069}, "sites": [["Gd", "4c", 0.116, 0.25, 0.2266], ["Au", "4c", 0.2435, 0.25, 0.6637], ["As", "4c", 0.0023, 0.25, 0.6995], ["As", "4c", 0.3443, 0.25, 0.2348]], "relaxed_in": "r²SCAN", "starting_structure": "a calculated one from the Materials Project"}, "ground_state": {"method": "r²SCAN", "program": "dft", "energy_above_hull_meV_per_atom": 68, "magnetic_order": "antiferromagnetic"}, "notes_on_the_results": {"notes": ["By Löwdin's projections in the DFT code, Au's d orbitals hold 9.69 electrons, and dxy + dx²−y² − (dxz + dyz)/2 − dz² is −0.01, with z along the axis of Vzz. These counts move charge from anions to cations, so they compare only between sites with like neighbours, and to about 0.03 electron. A positive imbalance makes Vzz more positive, but uneven p orbitals, which aren't counted, often outweigh it.", "The gradient at Au is less sure than the known error says. Those of linear gold(I) were 11 to 38% too small, and those of square-planar gold(III) up to 1.9 mm/s off, most of all where the measured one is near zero.", "At Gd, As1 and As2, a coarser mesh of k-points may change the gradient by up to a quarter, or by 0.04 × 10²¹ V/m² where it is small.", "The remaining notes are on the crystal's structure and ground state.", "The crystal's relaxation began in space group Cmce with 16 atoms in the primitive cell, and didn't keep that symmetry."]}, "run_times": {"this_property": ["r²SCAN single point with electric field gradients (32 atoms, 160 k-points, spin-polarised): 13 min on 16 vCPUs (Intel Xeon).", "r²SCAN single point with electric field gradients on a coarser k-mesh as a check (32 atoms, 96 k-points, spin-polarised): 5.8 min on 16 vCPUs (Intel Xeon).", "r²SCAN single point (32 atoms, 144 k-points, spin-polarised): 11 min on 16 vCPUs (AMD EPYC).", "Together these used 8.0 vCPU-hours."]}}